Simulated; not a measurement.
{"formula": "Al4C3", "space_group": "R-3m", "property": "relaxed structure and formation energy", "method": {"name": "r²SCAN", "program": "dft", "known_error": "On alloys and other crystals with few anions or none in our tests, it missed measured formation enthalpies by 0.05 eV per atom and volumes by 1.5% on average. Its competing phases and elements may have used one too. Put on one zero, their energies agreed within 0.13 meV per atom in nine of ten, but about one magnetic run in fifty ended in another state."}, "notes": ["A learned potential took the relaxation's first steps, and DFT finished it. No distortion of lower symmetry was looked for, except any that an order of spins or orbitals brings, so the crystal may be unstable against one.", "The hull is built from a list of measured and predicted phases of these elements, in the same method. Most of those were relaxed by a learned potential and then loosely by DFT, which in a few left the potential's cell as it was.", "A label such as Al1 counts that element's sites, in the structure's order.", "The formation energy is relative to fcc Al and graphite.", "The list of phases keeps few compounds that are far from stable, so others may well be bound, and the lowest mixture would then be lower.", "Our list of phases has no other structure of this formula, so none was compared.", "The gap in r²SCAN is typically 20 to 30% too narrow, by our tests."], "structure": {"cell": {"a": 3.337, "c": 24.948}, "sites": [["Al", "6c", 0, 0, 0.1301], ["Al", "6c", 0, 0, 0.2935], ["C", "3a", 0, 0, 0], ["C", "6c", 0, 0, 0.2168]], "relaxed_in": "r²SCAN", "before_relaxation": {"source": "a measured one from the Crystallography Open Database", "space_group": "R-3m", "cell": {"a": 3.329, "c": 24.98}, "sites": [["Al", "6c", 0, 0, 0.128], ["Al", "6c", 0, 0, 0.293], ["C", "3a", 0, 0, 0], ["C", "6c", 0, 0, 0.217]]}}, "values": {"formation_energy_eV_per_atom": -0.22, "energy_above_hull_meV_per_atom": 0, "cohesive_energy_eV_per_atom": 5.54, "band_gap_eV": 1.7, "gap_is_direct": false, "least_direct_gap_eV": 2.4, "density_g_per_cm3": 2.98, "volume_Å3_per_atom": 11.46, "magnetic_order": "none", "dimensions_of_bonding": 3, "is_polar": false, "nearest_neighbours_Å": {"Al–C": 1.91}, "neighbours": {"Al1": "4 C (3 at 1.96 and 1 at 2.16 Å) and 3 Al at 2.65 Å [AlC₄, with angles of 100 and 117°]", "Al2": "4 C (1 at 1.91 and 3 at 2.17 Å) [AlC₄ tetrahedron, uneven bonds, angles 101 to 117°]", "C1": "6 Al at 2.17 Å", "C2": "5 Al (1 at 1.91, 3 at 1.96 and 1 at 2.16 Å)"}, "lowest_mixture_of_other_formulas": [{"formula": "Al", "share_of_atoms": 0.571}, {"formula": "C", "share_of_atoms": 0.429}], "energy_above_that_mixture_meV_per_atom": -220}, "measured": ["Measured at an unlisted temperature: a = 3.329 Å and c = 24.980 Å (Zeitschrift für Physikalische Chemie, Abteilung B: Chemie der Elementarprozesse, Aufbau der Materie 27, 37, 1934; COD 1540874). Cells that old were often given in kX units, and so may be 0.2% too short. The relaxed volume is 0.3% larger. In the measured cell, the relaxed fractional coordinates put every atom within 0.06 Å of its measured place.", "The measured enthalpy of formation is −0.307 eV per atom, at 298 K, by solution calorimetry, taken here to be of the form with space group R-3m (Blachnik et al., Transactions of the Faraday Society, 1970).", "The measured band gap is about 2.3 eV, at an unstated temperature, by optical absorption, on a single crystal, taken here to be of the form with space group R-3m (Kioseoglou et al., Physica Status Solidi (b), 2019).", "The measured heat capacity is 16.68 J/(K·mol of atoms), at 298 K, by adiabatic calorimetry (PMC6716006).", "The measured standard entropy is 12.71 J/(K·mol of atoms), at 298 K, by adiabatic calorimetry (PMC6716006).", "The measured highest Raman-active phonon that isn't an LO mode is 864 cm⁻¹, the highest of six Raman-active modes, at room temperature, by Raman spectroscopy, on a powder (Kennedy et al., Green Chemistry, 2015).", "A measured enthalpy of formation is usually for about 298 K, and from the elements in their standard states. It includes zero-point motion and the heat that the compound and its elements take up from 0 K, which a calculated formation energy leaves out.", "A measured gap includes the effects of vibrations and of spin–orbit coupling, which usually narrow it, and an optical one is lower again by the exciton's binding. Where the gap is indirect, a value that isn't said to be direct or indirect may be the lowest direct gap.", "Measured: band gap 3.0 eV (approximate value).", "Measured: band gap 2.3 eV (single crystal, optical absorption).", "Measured: density 2.99 g/cm³ (theoretical density).", "Measured: density 2.95 g/cm³ (D71).", "Measured: formation enthalpy -209 kJ/mol (298 K).", "Measured: formation enthalpy -223.4 kJ/mol (powder, 298.15 K, oxygen bomb combustion calorimetry).", "Measured: formation enthalpy -208.8 kJ/mol (298.15 K).", "Measured: volume 11.42 Å³/atom (diffraction)."], "notes_on_the_results": {"notes": ["Through its 4 C, Al1 shares edges with 3 Al, and corners with 10 Al (Al–C–Al 100 to 180°). Through its 4 C, Al2 shares edges with 3 Al, and corners with 13 Al (Al–C–Al 100 to 180°).", "The relaxed crystal is itself among the listed phases, one from the Materials Project, and the Materials Project or the COD lists a sample in its space group.", "No moments survive from a start with parallel spins.", "The band gap is indirect, from Γ to the zone-boundary point k = (0.5, 0, 0.5). The least direct gap lies at the zone-boundary point k = (0.5, 0, 0.5). Here k is in the reciprocal axes of the conventional cell."]}, "run_times": {"relaxation_and_ground_state": ["r²SCAN single point, 2 runs (7 atoms): 3 s (121 k-points, spin-polarised) and 3 s (578 k-points) on 4 vCPUs (AMD EPYC).", "r²SCAN relaxation (7 atoms, 121 k-points, 5 steps): 3 s on 4 vCPUs (AMD EPYC).", "r²SCAN single point with band energies, 2 runs (7 atoms, 121 k-points): 3 s (bands at 95 k-points) and 9 s (bands at 22 k-points) on 4 vCPUs.", "Together these used 84 vCPU-seconds."]}}